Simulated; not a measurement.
{"formula": "SrWO4", "space_group": "I4_1/a", "property": "the gap and the moments in HISS, a hybrid with two range separations", "method": {"name": "a middle-range hybrid, starting from the crystal as relaxed in r²SCAN", "program": "dft", "run_in": "HISS", "in_general": "HISS has exact exchange only at middle range (Lucero et al., 2012). Spin–orbit coupling and zero-point motion are left out. Allowing for those, in our tests it usually beat HSE06 in main-group semiconductors above 1.5 eV (tetrahedral ones mostly within 0.3), copper and silver halides, and wide-gap ionic crystals, though there it stays too narrow. Narrower gaps were too wide, and transition-metal oxides' by up to 3 eV. The DFT code gives the levels and the moments, and our own scripts find the band edges among them.", "caveats": ["The authors of HISS fitted its three parameters partly to the band gaps of a small set of solids, and this crystal may have been among them."]}, "notes": ["The DFT code calculated the crystal as relaxed in r²SCAN, with no atom moved, in HISS, which has exact exchange only at middle range, on PBE: at most 36%, where two electrons are 0.8 Å apart, and none where they meet or are far apart."], "values": {"band_gap_by_HISS_in_eV": 6.86, "excess_of_the_least_direct_gap_over_the_band_gap_by_HISS_in_eV": 0}, "structure": {"origin_choice": 2, "cell": {"a": 5.431, "c": 11.93}, "sites": [["Sr", "4a", 0, 0.25, 0.125], ["W", "4b", 0, 0.25, 0.625], ["O", "16f", 0.1411, 0.015, 0.7076]], "relaxed_in": "r²SCAN", "starting_structure": "a calculated one from the Materials Project"}, "notes_on_the_results": {"notes": ["Band gap (HISS): 6.86 eV, direct, at Γ. r²SCAN's own gap is 4.97 eV, and direct."]}, "run_times": {"this_calculation": ["HISS single point with band energies (12 atoms, 32 k-points, bands at 3 k-points): 23 s on 16 vCPUs (AMD EPYC)."]}}